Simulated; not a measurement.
{"formula": "RbSbClF3", "space_group": "P-1", "property": "refractive index and optical absorption", "method": {"name": "r²SCAN by independent particles, moved to HSE06's gap, without excitons, local fields, phonons or spin–orbit coupling", "program": "dft", "known_error": "In our tests on 54 crystals with direct gaps over 1.2 eV, it missed the refractive index measured below the gap by 3% on average, while Abbe numbers were about a quarter too high, and absorption near the edge was often only half the measured."}, "notes": ["Local fields, which are strong in a molecule or a molecular ion, would lower the index most along its bonds, and can halve the birefringence. If p, d or f levels of Sb form a band edge, spin–orbit coupling mixes them, which can brighten a weak or forbidden transition, though not one that parity forbids.", "The onsets rest on HSE06's gap, which is too narrow in such halides, and leave out excitons, which lower a real edge and so take back part of that error. In our tests on five, that gap lay from 1.5 eV under the measured edge of absorption to 0.3 above it.", "Coordinates of k are in the reciprocal axes of the conventional cell.", "The remaining notes are on the crystal's structure and ground state.", "The gap of a halide in r²SCAN is typically 25 to 35% too narrow, by our tests."], "caution": "Some of these results are doubtful; see the notes after them.", "structure": {"cell": {"a": 4.481, "b": 7.602, "c": 8.65, "alpha": 110.35, "beta": 99.69, "gamma": 103.28}, "sites": [["Rb", "2i", 0.0094, 0.1887, 0.3376], ["Sb", "2i", 0.3267, 0.6594, 0.2041], ["Cl", "2i", 0.4442, 0.2756, 0.0724], ["F", "2i", 0.2107, 0.2628, 0.7025], ["F", "2i", 0.3189, 0.6249, 0.4205], ["F", "2i", 0.4019, 0.945, 0.3131]], "relaxed_in": "r²SCAN", "starting_structure": "a calculated one from the Open Quantum Materials Database"}, "values": {"refractive_index_at_long_wavelengths": 1.69, "electronic_permittivity": 2.84, "refractive_index_at_589_nm": 1.72, "refractive_index_at_589_nm_by_polarisation": {"at 49° from a": 1.63, "at 6° from b": 1.75, "at 34° from c": 1.77}, "birefringence_at_long_wavelengths": 0.123, "birefringence_at_589_nm": 0.139, "abbe_number": 30, "onset_of_direct_absorption_at_1_per_μm_eV": 5.56, "onset_above_band_gap_eV": 0.3, "onset_of_direct_absorption_at_10_per_μm_eV": 5.63, "direct_absorption_at_589_nm_per_μm": 0, "efficiency_of_an_ideal_solar_cell_0.5_μm_thick_by_direct_absorption_percent": 0.0}, "ground_state": {"method": "r²SCAN", "program": "dft", "energy_above_hull_meV_per_atom": 0, "magnetic_order": "none"}, "notes_on_the_results": {"notes": ["Every transition is moved up by 0.67 eV, which makes the least direct gap 5.36 eV, as in HSE06. The band gap in HSE06 is 5.26 eV, and without phonons nothing is absorbed between the two.", "The transition across r²SCAN's least direct gap, at the zone-boundary point k = (0, 0.5, −0.5), is forbidden or nearly so: its Kane energy 2|p|²/m is under 0.01 eV. The first transition at that point whose mean Kane energy is 1 eV or more lies 0.23 eV higher.", "The polarisations' onsets lie close together: their spread, from where one reaches 1 per μm to where all do, is 0.05 eV.", "Up to 12 eV, the mean ε₂, smoothed by 0.1 eV, has peaks of 3.3 at 6.2 eV, 5.9 at 6.7 eV, 1.7 at 8.2 eV and 2.2 at 11.3 eV.", "Spin–orbit coupling, which is left out, narrows the least direct gap by 0.05 eV, and may move the onsets by as much."]}, "run_times": {"this_property": ["HSE06 single point with band energies (12 atoms, 24 k-points, bands at 7 k-points): 23 s on 16 vCPUs (Intel Xeon).", "r²SCAN single point with independent-particle optics (12 atoms, 72 k-points, 102 bands, k·p interpolation between the k-points): 2.3 min on 4 vCPUs (Intel Xeon).", "r²SCAN single point with independent-particle optics (12 atoms, 72 k-points, 1 k-point for the optics, 29 empty bands): 42 s on 4 vCPUs (Intel Xeon).", "Together these used 18 vCPU-minutes."]}}